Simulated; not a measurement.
{"formula": "ScRhAu2", "space_group": "I-4m2", "property": "Bader charges", "method": {"name": "r²SCAN, with Bader's analysis of the density", "program": "our DFT code", "known_error": "In our tests on over 100 crystals, our DFT code's and VASP's mean charges of an element differed by 0.01 e in the median, and by about 0.3 e at most, in perchlorates, where our DFT code's match a calculation with all the electrons."}, "notes": ["Sites are numbered by element in the order of the structure's list, and are given only where an element's atoms differ by 0.05 e or more.", "A Bader charge is not an oxidation state: in a salt it's usually smaller, and in an alloy it also counts how the atoms share the space.", "Our own script averages the atoms' charges, and gives any maximum of the density on a bond between two like atoms of a non-metal or metalloid to those atoms.", "Electrons between the atoms, as in an electride, count as an atom's unless the density has a maximum there.", "The values leave out spin–orbit coupling."], "structure": {"cell": {"a": 4.076, "c": 8.055}, "sites": [["Sc", "2a", 0, 0, 0], ["Rh", "2c", 0, 0.5, 0.25], ["Au", "2b", 0, 0, 0.5], ["Au", "2d", 0, 0.5, 0.75]], "relaxed_in": "r²SCAN", "starting_structure": "a calculated one from the Alexandria database"}, "values": {"mean_charges_e": {"Sc": 1.68, "Rh": -0.45, "Au": -0.61}, "charges_of_unlike_sites_e": {"Au1": -0.58, "Au2": -0.64}, "mean_basin_volumes_Å3": {"Sc": 9.9, "Rh": 17.8, "Au": 19.6}}, "ground_state": {"method": "r²SCAN", "program": "our DFT code", "energy_above_hull_meV_per_atom": 55, "magnetic_order": "none"}, "notes_on_the_results": {"notes": ["The remaining notes are on the crystal's structure and ground state.", "The crystal lies 55 meV per atom above another structure of this formula, one from OQMD in space group P4/mmm."]}, "run_times": {"this_property": ["Our DFT code, r²SCAN single point with Bader charges (4 atoms, 3,456 k-points): 48 s on 4 vCPUs (Intel Xeon)."]}}